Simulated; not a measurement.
{"formula": "PrFeSb3", "space_group": "Pbcm", "property": "magnetic ordering temperature, exchange couplings and magnons", "method": {"name": "r²SCAN linear response, with a classical Monte Carlo", "program": "Our DFT code and UppASD 6.0.2"}, "notes": ["The spins are turned slightly, with all the electrons free to relax, and the energy is mapped on E = −Σ J e·e over pairs of unit vectors, so a positive J favours parallel spins.", "The response is on a k-mesh of 30 points, with 812 empty bands and a smearing of 0.1 eV.", "The Curie–Weiss temperature is much rougher than an ordering temperature, and can have the wrong sign where couplings compete.", "The spins' sizes are as our DFT code shares out the whole cell's spin among its atoms, which gives them much of what they induce around them.", "A coupling's neighbours are the number of such pairs that an atom of its first site has, on average.", "The values leave out spin–orbit coupling.", "The remaining notes are on the crystal's structure and ground state.", "Pr is calculated as trivalent, with its 4f electrons held in the core, so their moment and levels are left out. Its PAW file is pslibrary's, regenerated with an added f projector that was set by agreement with VASP.", "r²SCAN puts the magnetic metals Cr, Fe and Co too low in energy beside many of their compounds, so one that has been made can seem unstable, most of all where that element is among its competing phases.", "r²SCAN can give a metal moments that are too large, or that the real one lacks, and can choose the wrong order."], "caution": "Some of these results are doubtful; see the notes after them.", "structure": {"cell": {"a": 13.081, "b": 6.294, "c": 12.233}, "sites": [["Pr", "4c", 0.1982, 0.25, 0], ["Pr", "4d", 0.1907, 0.7198, 0.25], ["Fe", "8e", 0.4033, 0.5479, 0.6453], ["Sb", "4c", 0.47, 0.25, 0], ["Sb", "4c", 0.72, 0.25, 0], ["Sb", "4d", 0.2795, 0.2226, 0.25], ["Sb", "4d", 0.4354, 0.5893, 0.25], ["Sb", "8e", 0.0026, 0.5138, 0.6229]], "relaxed_in": "r²SCAN", "starting_structure": "a measured one from the Crystallography Open Database"}, "values": {"neel_temperature_without_4f_moments_K": 205, "mean_field_temperature_without_4f_moments_K": 958, "curie_weiss_temperature_without_4f_moments_K": 356, "model_keeps_the_order": true, "magnon_bandwidth_meV": 455, "fastest_magnon_speed_km_per_s": 31, "mean_spins_as_shares_of_the_whole_spin_μB": {"Fe": 2.26}, "chief_couplings": [{"pair": "Fe–Fe", "distance_Å": 2.56, "neighbours": 1, "spins": "parallel", "J_meV": 165.3}, {"pair": "Fe–Fe", "distance_Å": 4.04, "neighbours": 2, "spins": "opposed", "J_meV": -21.4}, {"pair": "Fe–Fe", "distance_Å": 4.37, "neighbours": 1, "spins": "parallel", "J_meV": -22.2}, {"pair": "Fe–Fe", "distance_Å": 4.41, "neighbours": 1, "spins": "opposed", "J_meV": -17.2}, {"pair": "Fe–Fe", "distance_Å": 5.17, "neighbours": 1, "spins": "parallel", "J_meV": 50.0}, {"pair": "Fe–Fe", "distance_Å": 7.17, "neighbours": 3, "spins": "33% opposed", "J_meV": -9.3}, {"pair": "Fe–Fe", "distance_Å": 11.01, "neighbours": 2, "spins": "parallel", "J_meV": 0.1}]}, "ground_state": {"method": "r²SCAN", "program": "our DFT code", "energy_above_hull_meV_per_atom": 53, "magnetic_order_without_4f_moments": "antiferromagnetic"}, "notes_on_the_results": {"notes": ["In this calculation it is a metal. Its k-mesh is coarser than usual, since the response on the usual one is too large for what a run is given here, so the couplings are less well converged. The 4f spins of Pr are left out, since those electrons are held in the core. So these results are for the other spins alone. In the real crystal the 4f spins couple to those, which can change the order, its temperature and its magnons, most where the other spins' own couplings are weak.", "All of one atom's couplings add up to: Fe +248 meV. In such a sum each counts as positive where it favours this order. The model fades them out between 7 and 14 Å, and each sum is of the faded ones, though the chief couplings are given whole. In the model, parallel spins lie 78 meV per spin above this order, with the structure held.", "This order isn't quite stable in the model, but cooling it in UppASD finds nothing that is lower by a thousandth of its energy.", "In one direction its order has next to no stiffness, since its layers or chains are hardly coupled or since couplings cancel, and a lone layer or chain of such spins never quite orders. So the Monte Carlo's figure is only an estimate: the temperature at which the order spreads across the finite sample that was simulated, or across one of its layers. Whether and where the real crystal orders would depend on its anisotropy and on quantum fluctuations, which are left out. In at least one direction its spins are joined only by pairs over 10.5 Å apart, whose couplings the model mostly or wholly fades out, so the metal's own may be stronger.", "The magnons are from linear spin-wave theory without anisotropy. The lowest branch's long waves travel at up to 27 km/s. Another branch, with little or no gap, reaches 31 km/s, by the same theory in our own scripts. The second is taken as the magnons' speed. The higher magnons would be broadened by the electrons' spin flips.", "The remaining notes are on the crystal's structure and ground state.", "Its volume ends 5% larger than in the measured structure from which it began, which is beyond the usual error."]}, "run_times": {"this_property": ["Our DFT code, r²SCAN single point (80 atoms, 15 k-points, spin-polarised, light settings): 48 s on 16 vCPUs (Intel Xeon).", "Our DFT code, r²SCAN single point with exchange couplings, out of memory (80 atoms, 64 k-points, spin-polarised): 73 s on 32 vCPUs (Intel Xeon).", "Our DFT code, r²SCAN single point with exchange couplings (80 atoms, 30 k-points, spin-polarised): 4.9 h on 32 vCPUs (Intel Xeon).", "UppASD, classical Heisenberg Monte Carlo temperature scan with the model's ground state and spin waves (16 spins and 672 couplings per cell, supercells of some thousands of spins): 2.8 min on 16 vCPUs (Intel Xeon).", "Together these used 159 vCPU-hours."]}}